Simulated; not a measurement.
{"formula": "CH4N3Rb", "space_group": "Pnma", "property": "Seebeck coefficient against doping and temperature", "of": {"carriers": "holes"}, "method": {"name": "Boltzmann equation at a constant relaxation time, on HSE06's bands with spin–orbit coupling, as our own script fitted them to its levels and r²SCAN's", "program": "The DFT code and BoltzTraP2 26.3.1", "known_error": "In our only tests with gaps over 1 eV in r²SCAN, on three oxides and TiCoSb, whose gaps reach 2.2 eV, it fell short of all 14 measured coefficients, typically by a third."}, "notes": ["BoltzTraP2 interpolated the bands from 118 k-points that symmetry leaves distinct, and misses further points near the edges by about 1 meV.", "Each mass is that of one parabolic band with as many holes and the same conductivity or Seebeck coefficient.", "The values without an axis are for grains of all orientations side by side.", "While one sign of carrier conducts, the coefficient depends on how the relaxation time changes with energy, and not on its length. The second set of values has scattering in proportion to the density of states, which in doped crystals missed measurements by more, nearly always falling short, and sometimes had the wrong sign.", "The highest power factor is sought among the dopings of 10¹⁷ to 10²¹ per cm³ that give the coefficient the carriers' own sign, and leave the Fermi level within 0.5 eV of the gap.", "Doping only moves the Fermi level in the static crystal's bands, which is crude at 10²¹ per cm³. Phonon drag and polarons are left out, and whether the crystal can be so doped or so heated isn't calculated.", "The remaining notes are on the crystal's structure and ground state.", "The gap in r²SCAN+rVV10 is typically 20 to 30% too narrow, by our tests."], "structure": {"cell": {"a": 6.871, "b": 6.976, "c": 7.408}, "sites": [["Rb", "4c", 0.0261, 0.25, 0.074], ["C", "4c", 0.1424, 0.25, 0.6275], ["N", "4c", 0.0198, 0.25, 0.48], ["N", "8d", 0.1969, 0.0765, 0.6861], ["H", "8d", 0.0476, 0.6262, 0.56], ["H", "8d", 0.2031, 0.593, 0.2866]], "relaxed_in": "r²SCAN+rVV10", "starting_structure": "a measured one from the Crystallography Open Database"}, "values": {"net_doping_per_cm3": [1e+18, 1e+19, 1e+20, 1e+21], "seebeck_coefficient_microvolt_per_K": {"300 K": [616, 418, 226, 80], "600 K": [707, 509, 312, 132], "900 K": [750, 552, 354, 162]}, "seebeck_coefficient_with_scattering_by_density_of_states_microvolt_per_K": {"300 K": [562, 365, 176, 37], "600 K": [650, 451, 256, 86], "900 K": [700, 501, 305, 120]}, "seebeck_coefficient_by_axis_microvolt_per_K": {"a": {"300 K": [616, 418, 227, 83], "600 K": [711, 513, 318, 140], "900 K": [757, 559, 361, 170]}, "b": {"300 K": [639, 441, 248, 91], "600 K": [726, 528, 331, 141], "900 K": [760, 561, 363, 165]}, "c": {"300 K": [604, 406, 214, 63], "600 K": [684, 485, 289, 105], "900 K": [724, 525, 327, 134]}}, "conductivity_over_relaxation_time_1e18_per_ohm_m_s": {"300 K": [0.013, 0.13, 1.2, 11], "600 K": [0.011, 0.11, 1.1, 9.9], "900 K": [0.0096, 0.096, 0.95, 8.6]}, "conductivity_over_relaxation_time_by_axis_1e18_per_ohm_m_s": {"a": {"300 K": [0.021, 0.21, 2.1, 19], "600 K": [0.019, 0.19, 1.9, 17], "900 K": [0.017, 0.17, 1.7, 16]}, "b": {"300 K": [0.0054, 0.054, 0.56, 6.5], "600 K": [0.0058, 0.058, 0.58, 5.8], "900 K": [0.0054, 0.054, 0.53, 5.1]}, "c": {"300 K": [0.011, 0.11, 1.1, 8.1], "600 K": [0.0087, 0.086, 0.84, 6.6], "900 K": [0.0066, 0.066, 0.65, 5.3]}}, "fermi_level_below_the_valence_band_top_eV": {"300 K": [-0.12, -0.06, 0.01, 0.12], "600 K": [-0.3, -0.18, -0.06, 0.1], "900 K": [-0.5, -0.32, -0.14, 0.07]}, "conductivity_mass_in_electron_masses": {"300 K": [2.2, 2.2, 2.3, 2.5], "600 K": [2.5, 2.5, 2.6, 2.8], "900 K": [2.9, 2.9, 3.0, 3.3]}, "seebeck_mass_in_electron_masses": {"300 K": [2.6, 2.6, 2.6, 2.8], "600 K": [2.6, 2.6, 2.6, 2.6], "900 K": [2.4, 2.4, 2.4, 2.3]}, "highest_power_factor_over_relaxation_time_1e10_W_per_m_K2_s": {"300 K": 7.8, "600 K": 18, "900 K": 23}, "doping_at_that_power_factor_per_cm3": {"300 K": 4e+20, "600 K": 7e+20, "900 K": 8e+20}, "seebeck_coefficient_at_that_power_factor_microvolt_per_K": {"300 K": 126, "600 K": 160, "900 K": 180}, "gap_of_these_bands_eV": 5.41}, "ground_state": {"method": "r²SCAN+rVV10", "program": "dft", "energy_above_hull_meV_per_atom": 0, "magnetic_order": "none"}, "notes_on_the_results": {"notes": ["The bands are r²SCAN's, corrected by a fit to HSE06's own levels at 38 k-points. Near the edges the fit misses a point that is left out of it by about 2 meV, on average.", "The bands have a gap of 5.41 eV, against a gap of 4.63 eV in r²SCAN with spin–orbit coupling.", "Within 0.3 eV of their top, the valence bands have maxima at Γ (one valley) and at the zone-boundary point k = (0, 0.5, 0.5) (one valley, 0.15 eV lower). Here k is in the reciprocal axes of the conventional cell. Valleys with a barrier of under 15 meV between them count as one."]}, "run_times": {"this_property": ["r²SCAN single point (36 atoms, 36 k-points): 13 s on 4 vCPUs (AMD EPYC).", "r²SCAN single point (36 atoms, 120 k-points): 9 s on 16 vCPUs (AMD EPYC).", "r²SCAN single point with band energies, 3 runs (36 atoms, 36 k-points): from 6 s (bands at 10 k-points) to 12 s (bands at 67 k-points) on 16 vCPUs (AMD EPYC), summing to 26 s.", "r²SCAN+SOC single point with band energies, 4 runs (36 atoms, 36 k-points): from 19 s (bands at 8 k-points) to 46 s (bands at 60 k-points) on 16 vCPUs (AMD EPYC), summing to 2.2 min.", "Gaussian-process model of a hybrid's correction to the bands, 3 runs: 1 s each on 4 vCPUs (Intel Xeon), summing to 3 s.", "HSE06+SOC single point with band energies, 4 runs (36 atoms, 3×3×3 k-mesh, light settings): from 68 s to 76 s (both of those: bands at 9 k-points) on 32 vCPUs (AMD EPYC), summing to 4.7 min.", "BoltzTraP2, band interpolation and Boltzmann transport (36 atoms, 12 bands, 118 irreducible k-points): 3 s on 4 vCPUs (Intel Xeon).", "BoltzTraP2, band interpolation and search for valleys (36 atoms, 12 bands, 118 irreducible k-points): 2 s on 4 vCPUs (Intel Xeon).", "Together these used 3.3 vCPU-hours."]}}